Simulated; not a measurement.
{"formula": "CsCuUS3", "space_group": "Cmcm", "property": "magnetic ordering temperature, exchange couplings and magnons", "method": {"name": "r²SCAN linear response, with a classical Monte Carlo", "program": "The DFT code and UppASD 6.0.2", "known_error": "Our tests had too few crystals with such spins to give its error."}, "notes": ["These values belong to the calculated collinear order, which may well not be the real one, and another order would have others.", "The spins are turned slightly, with all the electrons free to relax, and the energy is mapped on E = −Σ J e·e over pairs of unit vectors, so a positive J favours parallel spins.", "The response is on a k-mesh of 375 points, with 132 empty bands and a smearing of 0.1 eV.", "The Curie–Weiss temperature is much rougher than an ordering temperature, and can have the wrong sign where couplings compete.", "With the same couplings, quantum spins S would have mean-field and Curie–Weiss temperatures (S + 1)/S times as large as these classical ones.", "The remaining notes are on the crystal's structure and ground state.", "A partly filled 5f shell has several states in r²SCAN, and a calculation can end in one that is up to 0.1 eV per atom above the lowest, with another gap and another ranking of the magnetic orders.", "The ground state's moments on uranium are the spins alone, without the orbital moments that spin–orbit coupling brings. The real moments on uranium, and their order, may be quite different, or they may vanish.", "r²SCAN puts the filled 5f levels of uranium too high and the empty ones too low, so the real gap may be much wider than r²SCAN's.", "r²SCAN+rVV10 can choose the wrong magnetic order, or give one to a crystal that really has none."], "caution": "Some of these results are doubtful; see the notes after them.", "structure": {"cell": {"a": 3.979, "b": 15.177, "c": 10.36}, "sites": [["Cs", "4c", 0, 0.2606, 0.25], ["Cu", "4c", 0, 0.5364, 0.25], ["U", "4a", 0, 0, 0], ["S", "4c", 0, 0.9495, 0.25], ["S", "8f", 0, 0.3843, 0.5613]], "relaxed_in": "r²SCAN+rVV10", "starting_structure": "a measured one from the Crystallography Open Database"}, "values": {"curie_temperature_K": null}, "ground_state": {"method": "r²SCAN+rVV10", "program": "dft", "energy_above_hull_meV_per_atom": 0, "magnetic_order": "ferromagnetic", "kind_of_order_is_decided_in_this_method": false}, "notes_on_the_results": {"notes": ["Because of the f moments of U, none of the figures below is given as a value.", "In this calculation it is an insulator. That is judged on a k-mesh, between whose points so narrow a gap may close. Its spins are U 2.00 μB, with what they induce around them. Spin–orbit coupling is left out, and the functional describes the f moments of U badly, so what follows may be far from the truth.", "The chief couplings in meV, each with the first atom's number of such neighbours: U–U +2.97 (2 at 3.98 Å), +5.15 (2 at 5.18 Å), +0.05 (4 at 6.53 Å), −0.26 (2 at 7.96 Å).", "All of one atom's couplings add up to: U +16.0 meV. The model fades them out between 7 and 14 Å, and each sum is of the faded ones, though the chief couplings are given whole.", "In the model this order is stable against every small turn, so no spiral, canting or other order lies lower.", "In a classical Monte Carlo (UppASD) it orders at 28 K, against 62 K in mean field. In one direction its order has next to no stiffness, since its layers or chains are hardly coupled or since couplings cancel, and a lone layer or chain of such spins never quite orders. So the Monte Carlo's figure is only an estimate: the temperature at which the order spreads across the finite sample that was simulated, or across one of its layers. Whether and where the real crystal orders would depend on its anisotropy and on quantum fluctuations, which are left out. The Curie–Weiss temperature is +62 K.", "Magnons, by UppASD's linear spin-wave theory without anisotropy: their band is 33 meV wide, and the stiffness D of ħω = Dq² is 20 meV Å², the geometric mean of three principal values that run from 1.7 to 140. That is an exchange stiffness A of 0.10 pJ/m.", "In our tests this response put near neighbours' couplings up to about 4 meV too far in favour of the order that it started from. With couplings as weak as these, that can decide whether the order is stable, and raise its temperature and its magnons' energies and speeds.", "The remaining notes are on the crystal's structure and ground state.", "The magnetic order is undecided, since the states that were compared may fill their orbitals differently."]}, "run_times": {"this_property": ["r²SCAN single point (12 atoms, 81 k-points, spin-polarised, light settings): 82 s on 4 vCPUs (AMD EPYC).", "r²SCAN single point with exchange couplings (12 atoms, 375 k-points, spin-polarised): 15 min on 32 vCPUs (AMD EPYC).", "UppASD, classical Heisenberg Monte Carlo temperature scan with the model's ground state and spin waves (2 spins and 74 couplings per cell, supercells of some thousands of spins): 41 s on 16 vCPUs (AMD EPYC).", "Together these used 8.3 vCPU-hours."]}}